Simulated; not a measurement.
{"formula": "NiPd2Te2", "space_group": "Ibam", "property": "dilute substitutional solute", "of": {"solute": "Se"}, "method": {"name": "r²SCAN supercell, relaxed in a fixed cell and corrected for its strain", "program": "dft", "known_error": "In pure non-magnetic metals, plain r²SCAN missed 22 measured heats of solution by 0.13 eV on average and up to 0.5, 32 changes of volume by 0.6 Å³ and up to 3.8, with transition metals' the worst, and 18 bindings with a vacancy by 0.07 eV and up to 0.2, and all three heats at saturation were 0.3 to 0.7 eV too high; no compound was checked."}, "notes": ["One atom of Se took the place of one of Te or Pd or Ni in a supercell of 50 atoms that repeats every 10.1 Å, and the atoms were relaxed in the fixed cell. Each of three unlike sites was calculated.", "The values leave out spin–orbit coupling."], "structure": {"cell": {"a": 6.36, "b": 11.462, "c": 5.123}, "sites": [["Ni", "4a", 0, 0, 0.25], ["Pd", "8j", 0.132, 0.3953, 0], ["Te", "8j", 0.2213, 0.1441, 0]], "relaxed_in": "r²SCAN", "starting_structure": "a calculated one from the Materials Project"}, "values": {"replaces": "Te", "heat_of_solution_from_its_element_eV": -0.35, "chemical_potential_of_the_replaced_atom_for_that_heat_from_its_element_eV": -0.4, "heat_of_solution_at_saturation_eV": 0.37, "change_of_volume_Å3_per_solute_atom": -4.8}, "ground_state": {"method": "r²SCAN", "program": "dft", "energy_above_hull_meV_per_atom": 21, "magnetic_order": "none"}, "notes_on_the_results": {"notes": ["Its heat of solution on Te is −0.35 eV, counted from trigonal Se (space group P3_121), so dissolving it gives off heat. By these energies the host lies above a mixture of other phases, and so can't grow in equilibrium. The conditions that those would set stand in for its growth, and of them the one that favours the solute most is taken, with a chemical potential, counted from the element at 0 K, of −0.40 eV for Te, in equilibrium with elemental Ni and solid Ni₃Te₂ (structure by analogy). The heat would be 1.42 eV on Pd and 2.61 eV on Ni, in the growth that favours each. So those differences needn't be site preferences. The Se prefers the site of Te to that of Pd by 1.79 eV where the host is grown poorest in Te, and the site of Te to that of Pd by 1.73 eV where it is poorest in Pd or Ni. At saturation the heat on Te is 0.37 eV, with chemical potentials, counted from the elements at 0 K, of −0.68 eV for Se and −0.37 eV for Te, in equilibrium with solid Ni₃Te₂ (structure by analogy) and solid Ni₃Se₂ from the Materials Project. That heat depends on how stable solid Ni₃Te₂ really is, for which only a predicted structure was used. The higher the heat at saturation, the less dissolves. The host lies 21 meV per atom above its competing phases of other formulas, and is taken as level with them for the chemical potentials, which is a convention: setting them by the host and some of those phases could move a heat by many times that much.", "With the Se on Te, relaxing moves the nearest atoms: 2 Ni by 0.06 Å inwards; 5 Pd by between 0.10 Å inwards and 0.07 Å outwards. The Se ends 0.13 Å off the site, and as nearest neighbours has 2 Ni at 2.37 Å and 5 Pd at 2.54 to 3.13 Å. By the cell's stress and the host's bulk modulus, each atom of Se would shrink the crystal by 4.8 Å³, or 26% of a mean atom's volume. This state has no moments, and no run started with one on the solute.", "On Pd the Se would change the volume by +12.8 Å³, ends 0.73 Å off the site, and has 2 Pd at 2.54 to 2.63 Å and 2 Te at 2.56 to 2.91 Å. On Ni it would change the volume by +17.3 Å³, and has 2 Ni at 2.43 Å, 4 Pd at 2.84 Å and 4 Te at 2.86 to 2.96 Å.", "No site between the atoms was calculated. Each cell was relaxed again after the Se had been pushed 0.3 Å off its place, so that no symmetry could hold it. That gained no more than 0.02 eV. A lower form may still have been missed. Zero-point motion and the entropy of vibrations are left out."]}, "run_times": {"this_property": ["Choice of a supercell: 3 s on 16 vCPUs (AMD EPYC).", "r²SCAN single point, 9 runs: from 11 s (10 atoms, 750 k-points) to 4.2 min (50 atoms, 150 k-points) on 16 vCPUs, summing to 15 min.", "r²SCAN relaxation in a fixed cell, 9 runs (50 atoms, 18 k-points): from 36 s (5 steps) to 2.2 min (8 steps) on 16 vCPUs, summing to 11 min.", "Together these used 6.8 vCPU-hours.", "Its runs, timed or not, include those on the perfect crystal, but not any shared ones behind its elements' energies and its competing phases."]}}